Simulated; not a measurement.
{"formula": "CaZn4", "space_group": "Cmcm", "property": "relaxed structure and formation energy", "method": {"name": "r²SCAN", "program": "dft", "known_error": "On alloys and other crystals with few anions or none in our tests, it missed measured formation enthalpies by 0.05 eV per atom and volumes by 1.5% on average. Its competing phases and elements may have used any of our builds. Put on one zero, their energies agreed within 0.13 meV per atom in nine of ten, but about one magnetic run in fifty ended in another state."}, "notes": ["A learned potential took the relaxation's first steps, and DFT finished it. No distortion of lower symmetry was looked for, except any that an order of spins or orbitals brings, so the crystal may be unstable against one.", "The hull is built from a list of measured and predicted phases of these elements, in the same method. Most of those were relaxed by a learned potential and then loosely by DFT, which in a few left the potential's cell as it was.", "The states at the Fermi level are averaged over about 0.1 eV.", "A label such as Zn1 counts that element's sites, in the structure's order.", "The formation energy is relative to fcc Ca and hcp Zn."], "values": {"formation_energy_eV_per_atom": -0.249, "energy_above_hull_meV_per_atom": 25, "cohesive_energy_eV_per_atom": 1.84, "band_gap_eV": 0.0, "states_at_fermi_level_per_eV_per_atom": 0.49, "unenhanced_sommerfeld_coefficient_mJ_per_K2_per_mol_of_atoms": 1.15, "density_g_per_cm3": 5.4, "volume_Å3_per_atom": 18.56, "magnetic_order": "none", "dimensions_of_bonding": 3, "is_polar": false, "nearest_neighbours_Å": {"Zn–Zn": 2.46, "Ca–Zn": 3.14}, "neighbours": {"Ca": "17 Zn at 3.14 to 3.53 Å", "Zn1": "5 Zn (1 at 2.46 and 4 at 2.53 Å) and 4 Ca (2 at 3.14 and 2 at 3.22 Å)", "Zn2": "5 Zn (1 at 2.46 and 4 at 2.53 Å) and 5 Ca (2 at 3.25, 1 at 3.39 and 2 at 3.53 Å)", "Zn3": "7 Zn (4 at 2.53, 1 at 2.64 and 2 at 2.95 Å) and 4 Ca (2 at 3.32 and 2 at 3.33 Å)"}, "lowest_mixture_of_other_formulas": [{"formula": "CaZn5", "space_group": "P6/mmm", "share_of_atoms": 0.8, "formation_energy_eV_per_atom": -0.263, "structure_is_from": "the Materials Project"}, {"formula": "CaZn2", "space_group": "Imma", "share_of_atoms": 0.2, "formation_energy_eV_per_atom": -0.318, "structure_is_from": "the Materials Project"}], "energy_above_that_mixture_meV_per_atom": 25}, "structure": {"cell": {"a": 6.232, "b": 10.108, "c": 5.891}, "sites": [["Ca", "4c", 0, 0.235, 0.25], ["Zn", "4c", 0, 0.6559, 0.25], ["Zn", "4c", 0, 0.8997, 0.25], ["Zn", "8e", 0.2879, 0, 0]], "relaxed_in": "r²SCAN", "before_relaxation": {"source": "a calculated one from the Open Quantum Materials Database", "space_group": "Cmcm", "cell": {"a": 6.209, "b": 10.309, "c": 5.98}, "sites": [["Ca", "4c", 0, 0.2368, 0.25], ["Zn", "4c", 0, 0.6525, 0.25], ["Zn", "4c", 0, 0.8918, 0.25], ["Zn", "8e", 0.2818, 0, 0]]}}, "notes_on_the_results": {"notes": ["Another structure of this formula, one from Alexandria in space group I4/mmm, lies 1 meV per atom above the crystal, which counts as a tie, and has nearly the same volume.", "No lower state came from starting with parallel spins."]}, "run_times": {"relaxation_and_ground_state": ["The learned potential PET-MAD, first guess at the structure, which DFT may not use (10 atoms): 13 s on 4 vCPUs (AMD EPYC).", "r²SCAN single point, 5 runs (10 atoms): from 10 s (180 k-points, light settings) to 27 s (504 k-points) on 4 vCPUs, summing to 89 s.", "r²SCAN relaxation (10 atoms, 192 k-points, 5 steps): 17 s on 16 vCPUs (Intel Xeon).", "r²SCAN single point with band energies (10 atoms, 240 k-points, bands at 211 k-points): 16 s on 16 vCPUs (AMD EPYC).", "Together these used 16 vCPU-minutes."]}}